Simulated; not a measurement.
{"formula": "ZnS", "space_group": "P3m1", "property": "piezoelectric response", "method": {"name": "r²SCAN, from the Berry phases and stresses of strained cells, the Born charges and the vibrations at Γ, at 0 K", "program": "dft", "known_error": "In our tests of r²SCAN on three crystals like wurtzite, d₃₃ was 2 to 20% from the measured one, and a soft crystal's coefficients, or those whose electrons' and atoms' parts largely cancel, can be much further off."}, "notes": ["The coefficients are the independent ones of one domain, in Voigt's notation, with x along a and y in the plane of a and b. e is for a held strain, and d for a free crystal.", "The remaining notes are on the crystal's structure and ground state.", "The gap in r²SCAN is typically 20 to 30% too narrow, by our tests."], "caution": "Some of these results are doubtful; see the notes after them.", "structure": {"cell": {"a": 3.81, "c": 24.91}, "sites": [["Zn", "1a", 0, 0, 0], ["Zn", "1a", 0, 0, 0.2504], ["Zn", "1a", 0, 0, 0.6253], ["Zn", "1b", "1/3", "2/3", 0.1251], ["Zn", "1b", "1/3", "2/3", 0.3755], ["Zn", "1b", "1/3", "2/3", 0.7502], ["Zn", "1c", "2/3", "1/3", 0.5004], ["Zn", "1c", "2/3", "1/3", 0.8751], ["S", "1a", 0, 0, 0.0937], ["S", "1a", 0, 0, 0.3442], ["S", "1a", 0, 0, 0.719], ["S", "1b", "1/3", "2/3", 0.2189], ["S", "1b", "1/3", "2/3", 0.4691], ["S", "1b", "1/3", "2/3", 0.8439], ["S", "1c", "2/3", "1/3", 0.594], ["S", "1c", "2/3", "1/3", 0.9688]], "relaxed_in": "r²SCAN", "starting_structure": "a calculated one from the Materials Project"}, "values": {"largest_longitudinal_e_C_per_m2": 0.16, "largest_longitudinal_d_pC_per_N": 1.6, "largest_shear_d_pC_per_N": 2.8, "size_of_hydrostatic_d_pC_per_N": 0.1, "largest_longitudinal_g_mV_m_per_N": 21.0, "largest_thickness_coupling_k2_percent": 0.2, "largest_shear_thickness_coupling_k2_percent": 0.5, "largest_clamped_film_e31f_C_per_m2": 0.14, "largest_harvesting_figure_GPa": 0.3, "e_C_per_m2": {"e15": -0.08, "e22": -0.08, "e31": -0.09, "e33": 0.16}, "d_pC_per_N": {"d15": -2.2, "d22": -0.8, "d31": -0.9, "d33": 1.6}, "elastic_constants_GPa": {"C11": 133, "C12": 57.0, "C13": 45.4, "C33": 147, "C44": 30.6, "C14": -9.9}}, "ground_state": {"method": "r²SCAN", "program": "dft", "energy_above_hull_meV_per_atom": 0, "magnetic_order": "none"}, "notes_on_the_results": {"notes": ["The longitudinal e is largest in size along c, at +0.16 C/m². Of that, −0.75 comes from the electrons with the atoms held, and +0.91 from the atoms' shifts, which follow the vibration at 273 cm⁻¹ (67% S and 33% Zn, by kinetic energy).", "A plate's most nearly longitudinal thickness vibration has a coupling k² of up to 0.2%, with the plate's normal along c. Along it, the static permittivity with the cell held is 8.6, and the stiffness against stretching is 147 GPa. A shear thickness vibration's k² is up to 0.5%, with the normal along (x, y, z) = (0.00, 0.57, 0.82). Its motion is along (x, y, z) = (0.00, 0.85, −0.53), with an e of 0.13 C/m² in size and a stiffness at zero field of 48.3 GPa. The static permittivity along that normal is 8.5.", "In a film that its substrate holds in the plane, the transverse coefficient e₃₁,f, which is the charge on its faces for a stretch in the plane, is up to 0.14 C/m² in size, with the film's normal along (x, y, z) = (0.00, −0.85, 0.53). With that normal, e₃₁,f is +0.14 C/m² for a stretch along (x, y, z) = (0.00, 0.53, 0.85), against −0.10 for one across that. Of the +0.14, −0.66 comes from the electrons with the atoms held, and +0.80 from the atoms' shifts, to which the vibration at 274 cm⁻¹ (67% S and 33% Zn, by kinetic energy) gives +0.53. The harvesting figure e₃₁,f²/ε is up to 0.3 GPa, with the normal along (x, y, z) = (0.00, −0.85, 0.53), where the film's relative permittivity is 8.5.", "In size, the largest longitudinal d is 1.6 pC/N, along c. The largest voltage coefficient g of a plate with electrodes on its faces, which is d over the free crystal's permittivity, both along its normal, is 21.0 mV m/N, along c. The largest shear coefficient of any cut is 2.8 pC/N in size, with the field along (x, y, z) = (0.00, 0.54, 0.84), and the shear in a plane that contains the field. The hydrostatic coefficient, which is the polarisation that an equal pressure on all sides gives, is 0.1 pC/N in size. For a field along the polar axis, in whichever sense gives the larger result, the least of the three principal strain coefficients is −0.9 pC/N.", "The electrons' and the atoms' parts largely cancel, so e and the figures that follow from it are rough."]}, "run_times": {"this_property": ["r²SCAN DFPT Γ-point phonons, permittivity and Born charges with their ground state (16 atoms, 98 k-points, further k-points of its own for the field's response): 89 s on 16 vCPUs (AMD EPYC).", "r²SCAN single point with Berry-phase polarisation, 5 runs (16 atoms, 49 k-points): 33 to 77 s each on 4 vCPUs, summing to 4.8 min.", "Together these used 43 vCPU-minutes."]}}